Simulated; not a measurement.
{"material": "rutile TiO₂ with 1 B for Ti and 1 F for O in 16 formula units, in the lowest arrangement found, stress-free", "wanted": "its permittivity, soft modes and gap, as a capacitor's dielectric", "series": ["rutile TiO₂ with 1 M for Ti and 1 F for O in 16 formula units, in the lowest arrangement found, stress-free: M changes", "rutile TiO₂ with n times 1 B for Ti and 1 F for O, in the lowest arrangement found, stress-free: the share changes", "rutile TiO₂ with 1 B for Ti in 16 formula units, made neutral, in the lowest arrangement found, stress-free: what makes it neutral changes"], "method": "Plane-wave PAW DFT in VASP 6.6.1 (a patched build, r10), at 0 K and without spin, in a neutral periodic cell, Ti₁₅BO₃₁F. It has a cutoff of 600 eV, mostly the GW potentials, a correction for Pulay stress, and 8 k-points, moved a quarter of a step off Γ. The learned potential PET-MAD relaxed all 8 distinct arrangements of the added and missing atoms. It then searched for distortions from 178 shaken starts, and PBEsol relaxed its lowest 4 minima and went on from the lowest. The arrangements had two searches, of which the second and longer favoured symmetric ones, and replaced the first only if PBEsol put it 3 meV per formula unit lower. Each functional relaxed the atoms and the lattice itself, and went on downhill wherever a vibration at Γ was unstable, alone or with a strain, whose stiffness was taken from the learned potential. So only distortions with this cell's period were tried. Force constants are by central differences: along all 141 directions in PBEsol, and along the soft and polar ones (16 in r²SCAN+rVV10 and 22 in the LDA) in the others, with PBEsol's between the rest. Optical permittivities and Born charges are by perturbation theory, which VASP doesn't have for meta-GGAs. So each permittivity that is labelled r²SCAN+rVV10 has that functional's structure and forces, but PBEsol's optical part and Born charges on that structure. For fields of 1 MV/cm, the atoms are relaxed at fixed strain under the field's forces on their zero-field Born charges, with the symmetry that the field leaves. Gaps are on a finer mesh through Γ. A hybrid's is for the r²SCAN+rVV10 structure, as PBEsol's gap there plus the hybrid's change from it on a coarse mesh. The dielectric-dependent hybrid is PBE0 with its share of exact exchange set to 1 over PBEsol's mean optical permittivity there.", "definitions": "Permittivities are relative and at fixed strain, for one domain with classical ions at 0 K, and have no part from moving walls, hopping defects or carriers. a, b and c are the conventional axes of the ideal rutile structure, as this cell deforms them. Where it shears them, values along a, b and c are along the three perpendicular directions that lie nearest to them. A mean is a third of the trace. A numerical range is for every force constant being 0.1 eV/Å² stiffer or softer, and a permittivity is given as over a value where a direction that carries a dipole is too flat to resolve. The permittivity between two fields is the change in electric displacement over the change in field, each applied to the relaxed cell. An axis's soft mode is the lowest transverse vibration that gives at least a tenth of the ions' permittivity along it, or else the one that gives most. Where several give about a tenth, a slight change in the forces can change which that is. A negative frequency is an imaginary one. A polar distortion is one that allows a polarisation which the ions on their ideal sites wouldn't, and may be only a dopant's off-centring. Shifts are from the nearest ideal sites, less the anions' mean shift. Their polarisation has no part from the electrons, and includes that of the atoms that move around a dopant or vacancy, which isn't ferroelectricity. Space groups hold within 0.012 Å, and coordinations are Hoppe's effective ones. A cell's framework is the bonds of the cations on Ti's sites, up to 1.3 times each one's mean length. The cell counts as its phase while it keeps most of the ideal framework's bonds, gains few others, and keeps roughly its shape, so it may be tilted, distorted, or rebuilt around a dopant.", "known_errors": ["Against measurements, where the first method is judged by marks that were set beforehand. In these checks alone, a cell with any polar distortion counts as having a 1/ε of 0, since none of the measured crystals is ferroelectric.", "1/ε of rutile, anatase, SnO₂ and GeO₂ at room temperature, in r²SCAN+rVV10, PBEsol and the LDA: 7 values are off by a mean 27%, 31% and 21%, or with signs −23%, −31% and −19% (mark 20%). That misses.", "1/ε of rutile, titanates and BaZrO₃ under 50 K, in r²SCAN+rVV10, PBEsol and the LDA: 6 values are off by a mean 32%, 49% and 31%, or with signs −27%, −49% and −2.7% (mark 20%). That misses.", "1/ε between undoped oxides or their axes, in r²SCAN+rVV10, PBEsol and the LDA: 20 changes are off by 23%, 24% and 26% of their mean size (mark 50%); the sign is right in 20, 20 and 20 of 20 (mark 80%). That passes. Scored again afterwards, with each polar cell's own permittivity: 20 changes are off by 24%, 26% and 26% of their mean size; the sign is right in 20, 19 and 20 of 20.", "1/ε with doping or alloying, in rutile, perovskites and MgO, where Al in rutile has only a sign, in r²SCAN+rVV10, PBEsol and the LDA: 7 changes are off by 132%, 122% and 136% of their mean size (mark 50%); the sign is right in 8, 5 and 7 of 10 (mark 80%). That misses. Scored again afterwards, with each polar cell's own permittivity: 7 changes are off by 62%, 72% and 63% of their mean size; the sign is right in 8, 6 and 7 of 10.", "SrTiO₃'s permittivity between ±1 MV/cm at room temperature, from a fit that is probably extrapolated, and which of two directions in rutile a field lowers more, in r²SCAN+rVV10, PBEsol and the LDA: 1 value is off by 39%, 54% and 17%, or with signs 39%, 54% and 17% (mark 30%); the sign is right in 1, 1 and 1 of 1 (mark 100%). That misses.", "Undoped oxides' soft modes at room temperature, in r²SCAN+rVV10, PBEsol and the LDA: 11 values are off by a mean 17%, 27% and 15%, or with signs −14%, −27% and −9% (mark 15%). That misses.", "Undoped oxides' lattice constants at room temperature, in r²SCAN+rVV10, PBEsol and the LDA: 12 values are off by a mean 0.2%, 0.3% and 1.2%, or with signs −0.2%, −0.3% and −1.2% (mark 0.5%). That passes.", "Undoped oxides' optical permittivity, which for the first method is PBEsol's on its structure, in r²SCAN+rVV10, PBEsol and the LDA: 7 values are off by a mean 15%, 16% and 15%, or with signs 15%, 16% and 15% (mark 10%). That misses.", "Undoped oxides' gaps, mostly optical ones, in HSE06, the dielectric-dependent hybrid, r²SCAN+rVV10, PBEsol and the LDA: 18 values are off by a mean 8%, 6%, 29%, 42% and 40%, or with signs −2.6%, 3.0%, −29%, −42% and −40% (mark 10%); 11 changes are off by 38%, 20%, 38%, 48% and 43% of their mean size (mark 50%); the sign is right in 10, 11, 10, 9 and 10 of 11 (mark 80%). That passes.", "Undoped rutile TiO₂ is much too soft here. Its permittivity in r²SCAN+rVV10 is about 270 along a and 440 along c, against a measured 90 and 167 at room temperature, and 115 and 251 at 4 K (Samara and Peercy). So it probably turns polar too readily with strain or dopants. In PBEsol even the stress-free crystal distorts, by its vibration at (½, ½, ¼), which the real one doesn't.", "A ferroelectric cell's permittivity is that of one frozen domain. So a dopant or strain that makes it more polar can lower it here, and yet raise it at room temperature, by bringing the Curie point nearer. No such permittivity has a check against measurements.", "A finer k-mesh moved a soft mode's force constant by up to 0.1 eV/Å² in rutile, anatase and SrTiO₃, which is about 3% of a permittivity of 100, and 30% of one of 1,000. Equivalent axes can differ by as much. Four cases were repeated whole on finer meshes, which moved their gaps by under 1%.", "In the first 63 repeats in Quantum ESPRESSO, with other potentials, PBEsol's 1/ε differed by a median 3%. Soft crystals differed more: KTaO₃'s permittivity was about 330 here and 2,500 there, and BaO's 109 and 75.", "A doped cell is one arrangement, and not an average over them. So the arrangement, and the cell's shape, can decide the sign of a change, and of a trend with the share.", "The learned potential slightly favours polar forms. Of the first 135 cells that were searched again from another seed, two ended lower, by 1 and 4 meV per formula unit. "], "doubts": ["Some of these results are doubtful; see the notes after them."], "static_permittivity_along_a_b_c": {"r²SCAN+rVV10": [114, 109, 166], "PBEsol": [134, 127, 245], "LDA": [98.8, 93.0, 147]}, "mean_static_permittivity": {"r²SCAN+rVV10": 130, "PBEsol": 168, "LDA": 113}, "principal_static_permittivities": {"r²SCAN+rVV10": [105, 117, 167], "PBEsol": [125, 134, 246], "LDA": [92.2, 98.9, 148]}, "optical_permittivity_along_a_b_c": {"PBEsol on the r²SCAN+rVV10 structure": [6.74, 6.7, 7.96], "PBEsol": [6.69, 6.64, 7.93], "LDA": [6.8, 6.77, 8.0]}, "along c (the most polarisable axis in PBEsol)": {"static_permittivity's_numerical_range": {"r²SCAN+rVV10": [158, 175], "PBEsol": [226, 268], "LDA": [141, 153]}, "permittivity_between_fields_of_±1_MV_per_cm": {"r²SCAN+rVV10": 147, "PBEsol": 194, "LDA": 137}, "polarisation_gained_in_each_field_uC_per_cm2": {"r²SCAN+rVV10": [12.85, 13.09], "PBEsol": [16.22, 17.87], "LDA": [11.96, 12.18]}, "energy_stored_in_each_field_J_per_cm3": {"r²SCAN+rVV10": [6.1, 6.17], "PBEsol": [7.4, 7.99], "LDA": [5.79, 5.9]}}, "soft_mode_along_a_b_c_per_cm": {"r²SCAN+rVV10": [87, 78, 83], "PBEsol": [79, 75, 68], "LDA": [156, 82, 92]}, "its_share_of_the_ions'_permittivity": {"r²SCAN+rVV10": [0.16, 0.25, 0.25], "PBEsol": [0.21, 0.2, 0.36], "LDA": [0.16, 0.16, 0.2]}, "the_cell's_lowest_and_highest_optical_vibration_per_cm": {"PBEsol": [68, 1175]}, "gap_eV": {"r²SCAN+rVV10": 2.35, "PBEsol": 2.0, "LDA": 1.97, "HSE06": 3.54, "dielectric-dependent hybrid": 3.26}, "dielectric-dependent_hybrid's_share_of_exact_exchange": 0.14, "space_group": {"r²SCAN+rVV10": "P1, with a polar distortion", "PBEsol": "P1, with a polar distortion", "LDA": "P1, with a polar distortion"}, "a_b_c_A": {"r²SCAN+rVV10": [4.618, 4.578, 2.935], "PBEsol": [4.629, 4.587, 2.926], "LDA": [4.583, 4.543, 2.906]}, "angles_deg": {"r²SCAN+rVV10": [90.0, 90.0, 89.7], "PBEsol": [90.0, 90.0, 89.7], "LDA": [90.0, 90.0, 89.8]}, "volume_per_formula_unit_A3": {"r²SCAN+rVV10": 31.03, "PBEsol": 31.07, "LDA": 30.26}, "mean_polar_shift_of_Ti_along_a_b_c_A": {"r²SCAN+rVV10": [0.027, -0.004, 0.017], "PBEsol": [0.023, -0.005, 0.021], "LDA": [0.026, 0.0, 0.017]}, "polarisation_of_the_ions'_shifts_by_formal_charges_uC_per_cm2": {"r²SCAN+rVV10": 16.2, "PBEsol": 16.0, "LDA": 16.4}, "what_explains_them_in_r²SCAN+rVV10": {"by_element": {"Ti": {"mean_bond_A": 1.945, "shortest_bond_A": 1.765, "coordination": 5.8, "largest_shift_A": 0.2, "mean_PBEsol_born_charge_along_a_b_c_e": [6.01, 5.91, 7.2]}, "B": {"mean_bond_A": 1.39, "shortest_bond_A": 1.378, "coordination": 3.0, "largest_shift_A": 1.13, "mean_PBEsol_born_charge_along_a_b_c_e": [1.44, 3.16, 3.88]}, "O": {"largest_shift_A": 0.31, "mean_PBEsol_born_charge_along_a_b_c_e": [-2.89, -2.9, -3.56]}, "F": {"largest_shift_A": 0.21, "mean_PBEsol_born_charge_along_a_b_c_e": [-1.96, -1.81, -1.46]}}, "framework's_bonds": {"ideal": 96, "lost": 3, "new": 0}, "valence_edge": {"over_the_mean_potential_at_the_oxygen_cores_eV": 122.73, "elements'_shares": {"O": 0.97}}, "conduction_edge": {"over_the_mean_potential_at_the_oxygen_cores_eV": 125.08, "elements'_shares": {"Ti": 0.95, "O": 0.05}}}, "changes": {"from": "rutile TiO₂, stress-free", "1000 over the mean static permittivity": {"r²SCAN+rVV10": 4.6, "PBEsol": 3.8, "LDA": 4.8, "methods_agree_on_the_sign": "yes"}, "the permittivity between fields of ±1 MV/cm along the most polarisable axis": {"r²SCAN+rVV10": -157.0, "PBEsol": -221.0, "LDA": -135.0, "methods_agree_on_the_sign": "yes"}, "the gap, in eV": {"r²SCAN+rVV10": 0.14, "PBEsol": 0.13, "LDA": 0.13, "HSE06": 0.14, "dielectric-dependent hybrid": 0.26, "methods_agree_on_the_sign": "yes"}}, "r²SCAN+rVV10_structure": {"cell_A": [[4.632, 4.59, 5.872], [4.628, 4.59, -5.869], [-4.609, 4.567, -5.872]], "fractional_positions": {"Ti": "0.1365 0.3588 0.9951; 0.0068 0.9988 0.0033; 0.1223 0.8681 0.5024; 0.9900 0.5047 0.4960; 0.3788 0.6252 0.5032; 0.2467 0.2477 0.4934; 0.6239 0.3664 0.5095; 0.5004 0.9971 0.4941; 0.8764 0.1246 0.5020; 0.2400 0.7345 0.0040; 0.6246 0.8901 0.9909; 0.5079 0.5066 0.0040; 0.8745 0.6212 0.0003; 0.7599 0.2536 0.0057; 0.7419 0.7559 0.4952", "B": "0.3874 0.2417 0.8935", "O": "0.1011 0.0958 0.5055; 0.2407 0.2789 0.7109; 0.4727 0.0275 0.7023; 0.0270 0.4665 0.3120; 0.0976 0.5922 0.0061; 0.2820 0.2252 0.3062; 0.1309 0.1534 0.0069; 0.3564 0.3332 0.9793; 0.5634 0.1219 0.9812; 0.0295 0.9681 0.8099; 0.2737 0.7154 0.8076; 0.1528 0.6511 0.5001; 0.3436 0.8499 0.5008; 0.5294 0.4760 0.8040; 0.2238 0.7750 0.1976; 0.4000 0.4039 0.4996; 0.6001 0.5933 0.5021; 0.7689 0.2169 0.8069; 0.4696 0.5145 0.1975; 0.6561 0.1475 0.5053; 0.8514 0.3454 0.5078; 0.7261 0.2786 0.1991; 0.9603 0.0216 0.1986; 0.7256 0.7709 0.7061; 0.9788 0.5238 0.7014; 0.5315 0.9609 0.3215; 0.7785 0.7254 0.3064; 0.6497 0.6554 0.0022; 0.8440 0.8443 0.0052; 0.9047 0.3979 0.0034; 0.9017 0.9019 0.5050", "F": "0.4107 0.8731 0.0093"}}, "notes_on_the_results": {"doubts": ["In r²SCAN+rVV10, PBEsol and the LDA the cell is polar, so its permittivity may be a frozen ferroelectric's, and far from that at room temperature."]}, "run_times": ["a search with the learned potential PET-MAD, 3 runs (48 atoms): 180 to 275 s each on 16 vCPUs (AMD EPYC, Intel Xeon).", "a search with the learned potential PET-MAD, 3 runs (48 atoms): 292 to 431 s each on 32 vCPUs (AMD EPYC).", "PBEsol relaxation in VASP, 14 runs (48 atoms): 134 to 1,282 s each on 32 vCPUs (AMD EPYC, Intel Xeon).", "PBEsol forces on displaced atoms in VASP, 35 runs (48 atoms): 891 to 3,291 s each on 32 vCPUs (AMD EPYC, Intel Xeon).", "r²SCAN+rVV10 relaxation in VASP, 4 runs (48 atoms): 432 to 1,579 s each on 32 vCPUs (AMD EPYC).", "PBEsol permittivity and Born charges by perturbation theory in VASP, 3 runs (48 atoms): 1,252 to 3,432 s each on 32 vCPUs (AMD EPYC).", "r²SCAN+rVV10 forces on displaced atoms in VASP, 17 runs (48 atoms): 908 to 2,243 s each on 32 vCPUs (AMD EPYC, Intel Xeon).", "r²SCAN+rVV10 relaxation under constant forces in VASP, 4 runs (48 atoms): 1,434 to 3,604 s each on 32 vCPUs (AMD EPYC, Intel Xeon).", "r²SCAN+rVV10 levels on a fine mesh in VASP (48 atoms): 1,557 s on 32 vCPUs (AMD EPYC).", "PBEsol relaxation under constant forces in VASP, 2 runs (48 atoms): 969 to 1,122 s each on 32 vCPUs (AMD EPYC).", "PBEsol levels on a fine mesh in VASP, 4 runs (48 atoms): 443 to 917 s each on 32 vCPUs (AMD EPYC, Intel Xeon).", "LDA relaxation in VASP, 3 runs (48 atoms): 147 to 895 s each on 32 vCPUs (AMD EPYC).", "LDA forces on displaced atoms in VASP, 14 runs (48 atoms): 173 to 2,198 s each on 32 vCPUs (AMD EPYC, Intel Xeon).", "LDA permittivity and Born charges by perturbation theory in VASP (48 atoms): 4,123 s on 32 vCPUs (AMD EPYC).", "LDA relaxation under constant forces in VASP, 2 runs (48 atoms): 477 to 639 s each on 32 vCPUs (AMD EPYC, Intel Xeon).", "LDA levels on a fine mesh in VASP (48 atoms): 973 s on 32 vCPUs (AMD EPYC).", "HSE06 single point in VASP, 3 runs (48 atoms): 1,303 to 1,730 s each on 32 vCPUs (AMD EPYC, Intel Xeon).", "dielectric-dependent hybrid single point in VASP (48 atoms): 1,575 s on 32 vCPUs (Intel Xeon)."]}